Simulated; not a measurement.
{"formula": "BaSe2", "space_group": "C2/c", "property": "lattice thermal conductivity", "of": {"temperature_K": 600}, "method": {"name": "the phonons' Boltzmann equation with three-phonon, four-phonon and isotope scattering, and wave-like tunnelling between branches, on forces from r²SCAN+rVV10", "program": "The DFT code, phono3py 4.13 and FourPhonon 1.3, with our own scripts for the force constants", "known_error": "In our tests near 300 K, some in PBEsol, crystals that were too anharmonic for this method or had imaginary modes came out at 0.3 to 4 times the measured value."}, "notes": ["Wavevectors q are in the reciprocal axes of the conventional cell."], "caution": "Some of these results are doubtful; see the notes after them.", "values": {"conductivity_W_per_m_K": null}, "structure": {"cell": {"a": 9.775, "b": 4.915, "c": 9.314, "beta": 117.87}, "sites": [["Ba", "4e", 0, 0.1279, 0.25], ["Se", "8f", 0.1567, 0.3711, 0.0271]], "relaxed_in": "r²SCAN+rVV10", "starting_structure": "a measured one from the Crystallography Open Database"}, "ground_state": {"method": "r²SCAN+rVV10", "program": "dft", "energy_above_hull_meV_per_atom": 11, "magnetic_order": "none"}, "notes_on_the_results": {"notes": ["The conductivity isn't settled, since in displacements as large as thermal motion's at 600 K the cubic forces are 39.6% of the harmonic ones, and we trust force constants of the lattice at rest only up to 30%. Its phonons' widths are on average 6.8% of their frequencies. The fitted force constants give no imaginary phonon.", "The solution itself came to 0.90 W/(m K), as a mean over directions. That and the figures below may be far off, and count as no values. In our tests, crystals that were too anharmonic mostly came out at 0.4 to 0.9 times their measured conductivities, but CuI at 4 times. The force constants were fitted to the forces in 244 randomly displaced supercells, with Born charges found by perturbation theory with r²SCAN.", "By direction, the solution came to 0.79 W/(m K) along a, 0.86 along b and 0.93 along c, and its principal values are 0.77, 0.86 and 1.08. The lowest lies 17° from a.", "The heat capacity is 1.25 MJ/(m³ K). In displacements as large as classical thermal motion's, the cubic forces are 40% of the harmonic ones. The strongest bonds set that figure, which says little of a loosely held atom. Over all the modes, most of which carry little heat, the phonons' widths are on average 6.8% of their frequencies. Four-phonon collisions make 19% of the scattering of those that carry the heat.", "Half of the heat is carried by phonons below 35 cm⁻¹, and nine tenths below 83, in a spectrum that reaches 252 and whose widest gap runs from 158 to 220. Half is carried by free paths of over 6.5 nm, in modes that hold 2.3% of the heat capacity. Half is carried by phonons that are faster than 1.6 km/s, and half by those that live longer than 3.7 ps. These medians follow whichever modes still carry the heat, so more scattering can raise them.", "By frequency, in steps of 20 cm⁻¹ from zero, the shares of the heat are 25, 32, 22, 9, 5 and 3%, with 3% above 120. By branch, counted from the lowest at each wavevector, the first 6 carry 22, 23, 30, 6, 5 and 3%, and the other 12 together 11%.", "These are the 8 modes with the largest shares of the heat on this mesh of 1,890 wavevectors, each with its number of equivalent wavevectors, its frequency, speed and lifetime, and their joint share: branch 3 at q = (0, 0, 1/9), ×2, 15 cm⁻¹, 3.3 km/s, 46 ps, 2.5%; branch 3 at q = (0, 1/15, 0), ×2, 14 cm⁻¹, 3.0 km/s, 44 ps, 2.1%; branch 2 at q = (0, 1/15, 1/9), ×4, 9 cm⁻¹, 1.4 km/s, 88 ps, 1.6%; branch 3 at q = (1/7, 0, 0), ×2, 20 cm⁻¹, 3.6 km/s, 19 ps, 1.4%; branch 3 at q = (1/7, 1/15, −1/9), ×4, 21 cm⁻¹, 3.1 km/s, 16 ps, 1.4%; branch 3 at q = (1/7, 0, −1/9), ×2, 18 cm⁻¹, 3.6 km/s, 18 ps, 1.3%; branch 3 at q = (1/7, 1/15, 0), ×4, 24 cm⁻¹, 3.3 km/s, 11 ps, 1.1%; branch 3 at q = (0, 1/15, 1/9), ×4, 22 cm⁻¹, 3.4 km/s, 10 ps, 1.1%. The modes nearest Γ also stand for the longer waves that the mesh misses, so their shares, and those of the lowest frequencies, depend on the mesh. The four-phonon rates are sampled at random, so the lifetime and share of a mode that is scattered mostly that way can be far off.", "It would be 22% higher without four-phonon scattering, the same with one isotope of each element, and 1% lower by relaxation times, which treat every collision as resisting the flow. Tunnelling between modes gives 16% of it, or 0.14 W/(m K), which is left out of the shares of the heat above. Our own correction for the longest sound waves, which phono3py's mesh samples poorly, gives 7% of the conductivity. In grains of 100 nm, whose walls scatter every phonon, it is 0.78 W/(m K), or 87% as much. Of the heat in those grains, tunnelling aside, half is carried below 40 cm⁻¹ and nine tenths below 88, and the lowest three branches carry 71%. With the bulk crystal's tunnelling, the conductivity within such a grain is 0.70 W/(m K) along a, 0.74 along b and 0.80 along c. Tunnelling isn't calculated again for the mean values without four-phonon scattering, with one isotope of each element and in grains, but is held at 0.14 W/(m K).", "By the fitted force constants, the lowest optical mode at Γ is 55 cm⁻¹, with 88% of its kinetic energy on Se and 12% on Ba; and the lowest mode of the waves that double the cell, at q = (0, 0, 1/2), is 25 cm⁻¹, with 53% of its kinetic energy on Ba and 47% on Se. Under 40 cm⁻¹ the fit can be off by tens of cm⁻¹, and can hide a weak instability.", "At 600 K its phonons are strongly damped. Heat then also shifts their frequencies, which is left out, and can change the value by a third or more.", "A separate calculation of its harmonic spectrum, by frozen waves, found no imaginary mode at its own wavevectors.", "The remaining notes are on the crystal's structure and ground state.", "At its size, the gap in r²SCAN+rVV10 is typically 20 to 40% too narrow, by our tests, and can be under half the real one."]}, "run_times": {"this_property": ["Drawing of randomly displaced supercells: 1 s on 4 vCPUs (Intel Xeon).", "r²SCAN+rVV10 single point, 96 runs: from 6 s (30 atoms, 6 k-points) to 21 s (30 atoms, 3×3×3 k-mesh) on 16 vCPUs, summing to 16 min.", "r²SCAN+rVV10 single point, 152 runs: from 10 s (18 atoms, 2×2×2 k-mesh) to 25 s (24 atoms, 8 k-points) on 4 vCPUs (AMD EPYC), summing to 48 min.", "r²SCAN DFPT permittivity and Born charges with their ground state (6 atoms, 120 k-points, 800-point k-mesh for the density and further k-points of its own for the field's response): 1.8 min on 16 vCPUs (AMD EPYC).", "phono3py and FourPhonon, phonon Boltzmann transport with three-phonon scattering and randomly sampled four-phonon processes, after a fit of force constants to given forces (6 atoms, 1,890 three-phonon q-points): 5.2 min on 16 vCPUs (AMD EPYC).", "Together these used 9.4 vCPU-hours."]}}